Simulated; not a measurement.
{"formula": "Pt2CrSe6", "space_group": "C2/m", "property": "magnetocrystalline anisotropy and orbital moments", "method": {"name": "r²SCAN with spin–orbit coupling, in the projected form, by second variation, summed by tetrahedra", "program": "dft", "known_error": "On 20 ferromagnetic metals in our tests, given their measured structures and orders, it had the measured easy direction for 16 and the anisotropy constant within a factor of two for 10, but another order can reverse its sign. r²SCAN has no unique form for spins that can tilt. On 60 random magnets with small cells, in the DFT code but with smearing, older PAW data and coarser k-meshes, the spin–orbit part in its multicollinear form, which we trust less, differed from the projected form's by a median of 21%, and had the other sign for 6. In the projected form, second variation came within 10% of self-consistent runs for 56 of the 58 of those that had both."}, "notes": ["With so heavy an element, second variation can be a third off a self-consistent result.", "The anisotropy is for 0 K, and includes the dipolar energy. We haven't tested the orbital moments against measurements.", "An element's sites are numbered as they come in the structure.", "The remaining notes are on the crystal's structure and ground state.", "Without a U, r²SCAN+rVV10 can turn an insulating sulfide or selenide with moments into a metal, as r²SCAN did GaV₄S₈ in our tests, though most such metals had no gap in HSE06 either.", "r²SCAN+rVV10 can give a metal moments that are too large, or that the real one lacks, and can choose the wrong order."], "values": {"anisotropy_constant_MJ_per_m3": 1.03, "anisotropy_energy_meV_per_magnetic_atom": 1.3, "easy_axis": "[301]", "hard_axis": "[0.14 0 1]", "direction_is_clear_of_the_k_point_error": true, "spin_magnetisation_T": 0.16, "orbital_moments_μB": {"spins along [301]": {"Cr": -0.016, "Se1": 0.01, "Se3": 0.016}, "spins along b": {"Cr": -0.018, "Se1": 0.004, "Se3": 0.005}}}, "structure": {"cell": {"a": 11.425, "b": 3.69, "c": 10.235, "beta": 115.25}, "sites": [["Pt", "4i", 0.3367, 0, 0.67], ["Cr", "2a", 0, 0, 0], ["Se", "4i", 0.001, 0, 0.7544], ["Se", "4i", 0.3266, 0, 0.4205], ["Se", "4i", 0.3347, 0, 0.914]], "relaxed_in": "r²SCAN+rVV10", "starting_structure": "a calculated one from the Alexandria database"}, "ground_state": {"method": "r²SCAN+rVV10", "program": "dft", "energy_above_hull_meV_per_atom": 39, "magnetic_order": "ferromagnetic"}, "notes_on_the_results": {"notes": ["Spin–orbit coupling is added to the collinear state by second variation. In r²SCAN the spin moments within atomic spheres are Cr 2.81, Se1 −0.07, Se3 −0.12 μB.", "The easiest direction is [301]. Spins along b cost 1.25 meV per magnetic atom more, and along [0.14 0 1], the hardest, 1.92. The barrier between the first two is K = 1.03 MJ/m³, to within about 0.09 from the k-points and how they are summed.", "In meV per magnetic atom, the energy along b less that along [301] is made of +1.05 from spin–orbit coupling in second variation with smearing, +0.23 from removing the smearing and −0.02 from the dipolar fields between the atoms (without a sample's shape). Half the change in each element's spin–orbit energy is Pt +0.39, Cr +0.08, Se +0.39. That splits what two elements cause together equally between them, and would add up to the first part if second order were exact.", "Orbital moments are means over a site's atoms, projected on orthogonalised (Löwdin) atomic orbitals, in second variation, and positive where parallel to the atom's spin.", "The anisotropy field 2|K|/M would be 16.5 T and the hardness 7.25, but no field, magnetic hardness or energy product is given as a value where μ₀M is under 0.2 T.", "The dipolar part is summed over the spin density of the run without spin–orbit coupling. It leaves out each atom's field on itself, taking an atom to be all the points that lie nearest to it.", "In its projected form, r²SCAN sees the spin density only along the direction that is being tested, so a tilt of the spins away from that direction has no exchange field.", "The finest k-mesh has 6,480 points. The directions' energies are summed on it by tetrahedra, which have no smearing but converge more slowly with the k-mesh. The density, the spin and orbital moments and the elements' shares have a Gaussian smearing of 0.1 eV. The PAW data and the cutoff, of 627 eV, are the defaults of the DFT code."]}, "run_times": {"this_property": ["r²SCAN single point (9 atoms, 240 k-points, spin-polarised): 73 s on 8 vCPUs (Intel Xeon).", "NumPy and SciPy, dipolar sum over the spin density: 9 s on 8 vCPUs (Intel Xeon).", "r²SCAN single point with force-theorem magnetic anisotropy, continued from the converged state, 2 runs (9 atoms, 240 k-points, spin-polarised): 8.2 min (1,920-point k-mesh for the non-self-consistent bands) and 20 min (6,480-point k-mesh for the non-self-consistent bands) on 8 vCPUs (Intel Xeon).", "Together these used 4.0 vCPU-hours."]}}